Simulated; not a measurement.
{"formula": "Ba8Ti3Nb4O24", "space_group": "P3m1", "property": "effective masses", "method": {"name": "r²SCAN without spin–orbit coupling or phonons, as the bare bands' conductivity masses, averaged over each edge's carriers at 300 K", "program": "The DFT code and BoltzTraP2 26.3.1", "known_error": "We have no test on bands as narrow as its holes', whose masses depend strongly on the functional, and whose real carriers often hop as small polarons, while in our tests the electrons' masses of 12 semiconductors were 8% off HSE06's."}, "notes": ["A carrier's mass is the harmonic mean over directions.", "The distance to the next band is the least at one k-point, among the states within 0.1 eV of the edge.", "A density-of-states mass gives the effective density of states at 300 K, and can lie under the conductivity mass where a band isn't parabolic.", "Values are capped at 50 mₑ. A heavier mass is only rough, and the interpolation's noise can make it far too light.", "The remaining notes are on the crystal's structure and ground state.", "The gap in r²SCAN is typically 20 to 30% too narrow, by our tests."], "structure": {"cell": {"a": 5.78, "c": 19.007}, "sites": [["Ba", "1a", 0, 0, 0], ["Ba", "1a", 0, 0, 0.2274], ["Ba", "1a", 0, 0, 0.5985], ["Ba", "1b", "1/3", "2/3", 0.0988], ["Ba", "1b", "1/3", "2/3", 0.4857], ["Ba", "1b", "1/3", "2/3", 0.7122], ["Ba", "1c", "2/3", "1/3", 0.3537], ["Ba", "1c", "2/3", "1/3", 0.8611], ["Ti", "1a", 0, 0, 0.4162], ["Ti", "1c", "2/3", "1/3", 0.531], ["Ti", "1c", "2/3", "1/3", 0.6717], ["Nb", "1a", 0, 0, 0.79], ["Nb", "1b", "1/3", "2/3", 0.2929], ["Nb", "1b", "1/3", "2/3", 0.9177], ["Nb", "1c", "2/3", "1/3", 0.1583], ["O", "3d", 0.1661, 0.8339, 0.3559], ["O", "3d", 0.1647, 0.8353, 0.841], ["O", "3d", 0.4918, 0.5082, 0.9666], ["O", "3d", 0.4964, 0.5036, 0.2356], ["O", "3d", 0.5188, 0.4812, 0.5985], ["O", "3d", 0.831, 0.169, 0.1146], ["O", "3d", 0.8336, 0.1664, 0.7221], ["O", "3d", 0.8356, 0.1644, 0.4744]], "relaxed_in": "r²SCAN", "starting_structure": "a calculated one from the Materials Project"}, "values": {"electron_mass_mₑ": 1.6, "electron_masses_by_direction_mₑ": {"in the ab plane": 1.1, "along c": "over 50"}, "electron_density_of_states_mass_mₑ": 1.6, "effective_density_of_conduction_states_at_300_K_per_cm3": 4.9e+19, "conduction_bottom_at": "Γ", "distance_to_the_next_conduction_band_eV": 0.09, "hole_mass_mₑ": 3.9, "hole_masses_by_direction_mₑ": {"in the ab plane": 2.6, "along c": "over 50"}, "hole_density_of_states_mass_mₑ": 3.0, "effective_density_of_valence_states_at_300_K_per_cm3": 1.3e+20, "valence_top_at": "Γ", "distance_to_the_next_valence_band_eV": 0.13}, "ground_state": {"method": "r²SCAN", "program": "dft", "energy_above_hull_meV_per_atom": 20, "magnetic_order": "none"}, "notes_on_the_results": {"notes": ["Electrons, whose edge lies at Γ: 1.08 mₑ in the ab plane and 140 along c, with a harmonic mean of 1.62. Their density-of-states mass, with all bands and valleys, is 1.56 mₑ. At the edge's own wavevector, the next band lies 0.15 eV higher. Among the states within 0.1 eV of the edge, that vertical distance falls to about 0.09 eV.", "Holes, whose edge lies at Γ: 2.59 mₑ in the ab plane and 4800 along c, with a harmonic mean of 3.89. Their density-of-states mass, with all bands and valleys, is 2.97 mₑ. At the edge's own wavevector, the next band lies 0.16 eV lower. Among the states within 0.1 eV of the edge, that vertical distance falls to about 0.13 eV."]}, "run_times": {"this_property": ["r²SCAN single point with band energies, 5 runs (39 atoms, 36 k-points): from 20 s (bands at 19 k-points) to 3.5 min (bands at 320 k-points) on 16 vCPUs (AMD EPYC), summing to 9.7 min.", "BoltzTraP2, band interpolation and Boltzmann transport (39 atoms, 13 bands, 237 irreducible k-points): 6 s on 4 vCPUs (AMD EPYC).", "Together these used 2.6 vCPU-hours."]}}